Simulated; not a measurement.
{"series": "TiCpCl2* + AlH3Cl* → TiHCpCl2* + AlH2Cl* (Cp is cyclopentadienyl, C5H5), on the clean faces of conductors", "what_changes": "the face", "about": "These values are gathered from the members' own records, and the series may have further members that aren't given here. A pair of members is compared in the methods that have both. The methods disagree on it if two put it in opposite orders, each by more than any stated margin, and it's otherwise too close to tell if one is within that margin. Signs are counted likewise. A percentage is null where the mean size is within the margin. Agreement between methods doesn't show that they're right.", "quantities": [{"quantity": "the reaction's energy, in eV", "methods_and_checks": ["Plane-wave PAW DFT. rev-vdW-DF2 made the structures and vibrations, from starts that learned potentials proposed, and r²SCAN+rVV10, optB88-vdW and RPBE are single points on those structures. optB88-vdW is close kin to rev-vdW-DF2, so their agreement shows little, and RPBE has no dispersion, so it binds large fragments too weakly. A star marks what is adsorbed. Each fragment is alone in its cell on a clean face, where a film that grows is crowded and rough. Energies are electronic, with no zero-point energy unless they say so. Against 9 binding energies of H, O and small molecules on Ru, Rh and Ir, derived from measurements, the mean absolute error was 0.33 eV (29% of the mean size) in rev-vdW-DF2, 0.49 (43%) in r²SCAN+rVV10, 0.33 (29%) in optB88-vdW and 0.29 (25%) in RPBE. In rev-vdW-DF2, all of them were too strong. RPBE's error is mostly that of NH₃ and two alkanes, which it binds too weakly or not at all. In rev-vdW-DF2, 7 differences between them of over 0.2 eV (0.61 on average) were 25% off, and 100% had the right sign. So rev-vdW-DF2 missed our pass mark (0.2 eV and 25%, with differences under 50% off and 85% right in sign). Trends between faces are barely tested. No measured case had a halogen, a precursor or a large ligand, or was on Mo or a compound. In all 26 whole reactions that were checked against tabulated enthalpies (of metal halides, carbonyls and RuO₄), all four methods put the way from the gaseous precursor to the film too far uphill, by a mean 1.6 to 1.9 eV a molecule (47% to 57% of the mean size). Their spread doesn't show this error, and how it's shared among the steps is unknown."], "members": [{"member": "Al₃Ti(110)", "note": "TiCpCl2* has a moment in r²SCAN+rVV10 that differs from rev-vdW-DF2's by over 2 μB, so that energy may include the slab's own magnetism. TiHCpCl2* has a moment in r²SCAN+rVV10 that differs from rev-vdW-DF2's by over 2 μB, so that energy may include the slab's own magnetism.", "rev-vdW-DF2": -0.21, "r²SCAN+rVV10": -0.19, "optB88-vdW": -0.21, "RPBE": -0.2}, {"member": "γ-TiAl(110)", "note": "TiCpCl2* has a moment, but r²SCAN+rVV10 would make the whole slab a magnet. So that method ran without spin, and its energy includes rev-vdW-DF2's change with spin, of -0.02 eV. TiCpCl2* has a moment in RPBE that differs from rev-vdW-DF2's by over 2 μB, so that energy may include the slab's own magnetism. AlH3Cl* is 0.11 eV higher in rev-vdW-DF2 in the lowest pose found with no bond past the usual limit. AlH2Cl* is 0.14 eV higher in rev-vdW-DF2 in the lowest pose found with no bond past the usual limit. TiHCpCl2* has a moment, but r²SCAN+rVV10 would make the whole slab a magnet. So that method ran without spin, and its energy includes rev-vdW-DF2's change with spin, of -0.06 eV. TiHCpCl2* has a moment in RPBE that differs from rev-vdW-DF2's by over 2 μB, so that energy may include the slab's own magnetism.", "rev-vdW-DF2": -0.04, "r²SCAN+rVV10": -0.06, "optB88-vdW": -0.01, "RPBE": 0.05}], "agreement": {"margin": 0.05, "all methods but RPBE": {"on_each_member's_sign": {"agree": 1, "disagree": 0, "too_close_to_tell": 1}, "on_each_pair's_order": {"agree": 1, "disagree": 0}}, "all methods": {"on_each_member's_sign": {"agree": 1, "disagree": 0, "too_close_to_tell": 1}, "on_each_pair's_order": {"agree": 1, "disagree": 0}}, "r²SCAN+rVV10 against rev-vdW-DF2": {"on_each_member's_sign": {"agree": 1, "disagree": 0, "too_close_to_tell": 1}, "on_each_pair's_order": {"agree": 1, "disagree": 0}, "mean_difference": 0.0, "mean_absolute_difference_as_percent_of_the_mean_size": 16.0, "mean_absolute_difference_in_changes_between_members_as_percent_of_their_mean_size": 23.5}, "optB88-vdW against rev-vdW-DF2": {"on_each_member's_sign": {"agree": 1, "disagree": 0, "too_close_to_tell": 1}, "on_each_pair's_order": {"agree": 1, "disagree": 0}, "mean_difference": 0.015, "mean_absolute_difference_as_percent_of_the_mean_size": 12.0, "mean_absolute_difference_in_changes_between_members_as_percent_of_their_mean_size": 17.6}, "RPBE against rev-vdW-DF2": {"on_each_member's_sign": {"agree": 1, "disagree": 0, "too_close_to_tell": 1}, "on_each_pair's_order": {"agree": 1, "disagree": 0}, "mean_difference": 0.05, "mean_absolute_difference_as_percent_of_the_mean_size": 40.0, "mean_absolute_difference_in_changes_between_members_as_percent_of_their_mean_size": 47.1}}}, {"quantity": "the barrier, as the rise from the reactants to the highest of them, the top and the products, in eV", "methods_and_checks": ["Plane-wave PAW DFT. rev-vdW-DF2 made the structures and vibrations, from starts that learned potentials proposed, and r²SCAN+rVV10, optB88-vdW and RPBE are single points on those structures. optB88-vdW is close kin to rev-vdW-DF2, so their agreement shows little, and RPBE has no dispersion, so it binds large fragments too weakly. A star marks what is adsorbed. Each fragment is alone in its cell on a clean face, where a film that grows is crowded and rough. Energies are electronic, with no zero-point energy unless they say so. Against 15 barriers of small molecules on Ru, Rh, Ir and NiAl, derived from measurements (three are those of functionals that match molecular beams, one of them RPBE), the mean absolute error was 0.41 eV (46% of the mean size) in rev-vdW-DF2, 0.50 (55%) in r²SCAN+rVV10, 0.35 (39%) in optB88-vdW and 0.16 (18%) in RPBE. On average rev-vdW-DF2 put the 7 from the gas 0.56 eV (77%) too low, the 5 splittings on the surface 0.29 eV (31%) too low and the 3 recombinations 0.28 eV (22%) too high. In rev-vdW-DF2, 29 differences between them of over 0.2 eV (0.87 on average) were 58% off, and 86% had the right sign. So rev-vdW-DF2 missed our pass mark (0.2 eV and 25%, with differences under 50% off and 85% right in sign). RPBE met it. Trends between faces are barely tested. No measured case had a halogen, a precursor or a large ligand, or was on Mo or a silicide. In all 26 whole reactions that were checked against tabulated enthalpies (of metal halides, carbonyls and RuO₄), all four methods put the way from the gaseous precursor to the film too far uphill, by a mean 1.6 to 1.9 eV a molecule (47% to 57% of the mean size). Their spread doesn't show this error, and how it's shared among the steps is unknown."], "members": [{"member": "Al₃Ti(110)", "note": "On the lowest proposed path DFT couldn't converge this step's saddle, so the barrier is only an estimate, which may be too high or too low. TiCpCl2* has a moment in r²SCAN+rVV10 that differs from rev-vdW-DF2's by over 2 μB, so that energy may include the slab's own magnetism. TiHCpCl2* has a moment in r²SCAN+rVV10 that differs from rev-vdW-DF2's by over 2 μB, so that energy may include the slab's own magnetism.", "rev-vdW-DF2": 0.31, "r²SCAN+rVV10": 0.5, "optB88-vdW": 0.34, "RPBE": 0.47}, {"member": "γ-TiAl(110)", "note": "Further bonds part past its top. TiCpCl2* has a moment, but r²SCAN+rVV10 would make the whole slab a magnet. So that method ran without spin, and its energy includes rev-vdW-DF2's change with spin, of -0.02 eV. TiCpCl2* has a moment in RPBE that differs from rev-vdW-DF2's by over 2 μB, so that energy may include the slab's own magnetism. AlH3Cl* is 0.11 eV higher in rev-vdW-DF2 in the lowest pose found with no bond past the usual limit. AlH2Cl* is 0.14 eV higher in rev-vdW-DF2 in the lowest pose found with no bond past the usual limit. TiHCpCl2* has a moment, but r²SCAN+rVV10 would make the whole slab a magnet. So that method ran without spin, and its energy includes rev-vdW-DF2's change with spin, of -0.06 eV. TiHCpCl2* has a moment in RPBE that differs from rev-vdW-DF2's by over 2 μB, so that energy may include the slab's own magnetism. ", "rev-vdW-DF2": 0.36, "r²SCAN+rVV10": 0.37, "optB88-vdW": 0.38, "RPBE": 0.66}], "agreement": {"margin": 0.05, "all methods but RPBE": {"on_each_member's_sign": {"agree": 2, "disagree": 0}, "on_each_pair's_order": {"agree": 0, "disagree": 0, "too_close_to_tell": 1}}, "all methods": {"on_each_member's_sign": {"agree": 2, "disagree": 0}, "on_each_pair's_order": {"agree": 0, "disagree": 1}}, "r²SCAN+rVV10 against rev-vdW-DF2": {"on_each_member's_sign": {"agree": 2, "disagree": 0}, "on_each_pair's_order": {"agree": 0, "disagree": 0, "too_close_to_tell": 1}, "mean_difference": 0.1, "mean_absolute_difference_as_percent_of_the_mean_size": 29.9, "mean_absolute_difference_in_changes_between_members_as_percent_of_their_mean_size": null}, "optB88-vdW against rev-vdW-DF2": {"on_each_member's_sign": {"agree": 2, "disagree": 0}, "on_each_pair's_order": {"agree": 0, "disagree": 0, "too_close_to_tell": 1}, "mean_difference": 0.025, "mean_absolute_difference_as_percent_of_the_mean_size": 7.5, "mean_absolute_difference_in_changes_between_members_as_percent_of_their_mean_size": null}, "RPBE against rev-vdW-DF2": {"on_each_member's_sign": {"agree": 2, "disagree": 0}, "on_each_pair's_order": {"agree": 0, "disagree": 0, "too_close_to_tell": 1}, "mean_difference": 0.23, "mean_absolute_difference_as_percent_of_the_mean_size": 68.7, "mean_absolute_difference_in_changes_between_members_as_percent_of_their_mean_size": null}}}]}